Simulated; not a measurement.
{"series": "A free film of polar orthorhombic (Pca2₁) Hf0.5Zr0.5O2 with (100) faces, 4 layers of cations thick, bare", "what_changes": "the strain", "about": "These values are gathered from the members' own records, and the series may have further members that aren't given here. A pair of members is compared in the methods that have both. The methods disagree on it if two put it in opposite orders, each by more than any stated margin, and it's otherwise too close to tell if one is within that margin. Signs are counted likewise. A percentage is null where the mean size is within the margin. Agreement between methods doesn't show that they're right.", "quantities": [{"quantity": "the film's energy over the compound's usual crystal, in meV per cation", "methods_and_checks": ["Single points, in VASP unless another code is named, on r²SCAN+rVV10 structures that the learned potential PET-MAD searched, at 0 K with static nuclei. One-shot HSE06 is HSE06's energy and levels on r²SCAN+rVV10's orbitals, without self-consistency. r²SCAN+rVV10's bare surface energies, as means over Wulff shapes, against 17 measured on oxides, nearly all by calorimetry on powders: 28% off on average (our mark is 25%), and 7 are too large in size; the changes between them are 79% off (mark 50%), and 37 of 49 go the right way. This missed our marks. The measurements disagree too: monoclinic ZrO2 has 3.45 J/m² by its heat of solution (Radha et al., 2009), and 1.93 by that of adsorbing water (Drazin and Castro, 2015). r²SCAN+rVV10's shifts of the outer atoms, against 18 from diffraction on TiO2, Al2O3, MgO and ZnO: 64% off on average (our mark is 40%), and 12 are too large in size; 16 of 18 have the right sign. This missed our marks. A search with twice the effort, from another seed, found a lower form, by over 0.02 J/m², in 0 of 40 bare films that keep their phase. The largest gain was 0.00 J/m², or 0% of their mean surface energy. The records give the forms so found, but a film with no such start may have missed as much."], "members": [{"member": "at its crystal's own lattice", "note": "A film that we count as having left this phase is 0.03 J/m² lower in r²SCAN+rVV10. It may be partway to the tetragonal (P4₂/nmc) phase, whose crystal, turned and evenly strained, fits its middle better than its own does: the atoms are a root-mean-square 0.21 Å off, against 0.26.", "r²SCAN+rVV10": 765.9, "r²SCAN": 674.9, "PBEsol": 655.1, "LDA": 755.6, "one-shot HSE06": 627.4, "HSE06": 626.9}, {"member": "with its lattice free", "note": "It has left its phase, as it was cut.", "r²SCAN+rVV10": 546.3, "r²SCAN": 451.7, "PBEsol": 424.7, "LDA": 523.5, "one-shot HSE06": 392.3, "HSE06": 392.1}], "agreement": {"margin": 4.0, "all methods": {"on_each_member's_sign": {"agree": 2, "disagree": 0}, "on_each_pair's_order": {"agree": 1, "disagree": 0}}, "r²SCAN against r²SCAN+rVV10": {"on_each_member's_sign": {"agree": 2, "disagree": 0}, "on_each_pair's_order": {"agree": 1, "disagree": 0}, "mean_difference": -92.8, "mean_absolute_difference_as_percent_of_the_mean_size": 14.1, "mean_absolute_difference_in_changes_between_members_as_percent_of_their_mean_size": 1.6}, "PBEsol against r²SCAN+rVV10": {"on_each_member's_sign": {"agree": 2, "disagree": 0}, "on_each_pair's_order": {"agree": 1, "disagree": 0}, "mean_difference": -116.0, "mean_absolute_difference_as_percent_of_the_mean_size": 17.7, "mean_absolute_difference_in_changes_between_members_as_percent_of_their_mean_size": 4.9}, "LDA against r²SCAN+rVV10": {"on_each_member's_sign": {"agree": 2, "disagree": 0}, "on_each_pair's_order": {"agree": 1, "disagree": 0}, "mean_difference": -16.5, "mean_absolute_difference_as_percent_of_the_mean_size": 2.5, "mean_absolute_difference_in_changes_between_members_as_percent_of_their_mean_size": 5.7}, "one-shot HSE06 against r²SCAN+rVV10": {"on_each_member's_sign": {"agree": 2, "disagree": 0}, "on_each_pair's_order": {"agree": 1, "disagree": 0}, "mean_difference": -146.0, "mean_absolute_difference_as_percent_of_the_mean_size": 22.3, "mean_absolute_difference_in_changes_between_members_as_percent_of_their_mean_size": 7.1}, "HSE06 against r²SCAN+rVV10": {"on_each_member's_sign": {"agree": 2, "disagree": 0}, "on_each_pair's_order": {"agree": 1, "disagree": 0}, "mean_difference": -147.0, "mean_absolute_difference_as_percent_of_the_mean_size": 22.3, "mean_absolute_difference_in_changes_between_members_as_percent_of_their_mean_size": 6.9}}}, {"quantity": "the film's gap, in eV", "methods_and_checks": ["Single points, in VASP unless another code is named, on r²SCAN+rVV10 structures that the learned potential PET-MAD searched, at 0 K with static nuclei. One-shot HSE06 is HSE06's energy and levels on r²SCAN+rVV10's orbitals, without self-consistency. The crystals' ionisation energies in HSE06, one-shot or self-consistent, against 9 from photoemission on oxides and GaN: 7% off on average (our mark is 10%), and 3 are too large in size; the changes between them are 71% off (mark 50%), and 24 of 27 go the right way. This missed our marks. A search with twice the effort, from another seed, found a lower form, by over 0.02 J/m², in 0 of 40 bare films that keep their phase. The largest gain was 0.00 J/m², or 0% of their mean surface energy. The records give the forms so found, but a film with no such start may have missed as much. One-shot gaps are wider than self-consistent ones by 10% in TiO2, 32% in CeO2, and within 5% of them in our other compounds that had both."], "members": [{"member": "at its crystal's own lattice", "note": "A film that we count as having left this phase is 0.03 J/m² lower in r²SCAN+rVV10. It may be partway to the tetragonal (P4₂/nmc) phase, whose crystal, turned and evenly strained, fits its middle better than its own does: the atoms are a root-mean-square 0.21 Å off, against 0.26.", "r²SCAN+rVV10": 4.05, "one-shot HSE06": 5.29, "HSE06": 5.19}, {"member": "with its lattice free", "note": "It has left its phase, as it was cut.", "r²SCAN+rVV10": 4.92, "one-shot HSE06": 6.19, "HSE06": 6.07}], "agreement": {"margin": 0.05, "all methods": {"on_each_member's_sign": {"agree": 2, "disagree": 0}, "on_each_pair's_order": {"agree": 1, "disagree": 0}}, "one-shot HSE06 against r²SCAN+rVV10": {"on_each_member's_sign": {"agree": 2, "disagree": 0}, "on_each_pair's_order": {"agree": 1, "disagree": 0}, "mean_difference": 1.26, "mean_absolute_difference_as_percent_of_the_mean_size": 28.0, "mean_absolute_difference_in_changes_between_members_as_percent_of_their_mean_size": 3.4}, "HSE06 against r²SCAN+rVV10": {"on_each_member's_sign": {"agree": 2, "disagree": 0}, "on_each_pair's_order": {"agree": 1, "disagree": 0}, "mean_difference": 1.15, "mean_absolute_difference_as_percent_of_the_mean_size": 25.5, "mean_absolute_difference_in_changes_between_members_as_percent_of_their_mean_size": 1.1}}}, {"quantity": "the vacuum's level beside the polarisation's negative face, over that beside its positive one, in eV", "methods_and_checks": ["Single points, in VASP unless another code is named, on r²SCAN+rVV10 structures that the learned potential PET-MAD searched, at 0 K with static nuclei. One-shot HSE06 is HSE06's energy and levels on r²SCAN+rVV10's orbitals, without self-consistency. It hasn't been checked against measurements. A search with twice the effort, from another seed, found a lower form, by over 0.02 J/m², in 0 of 40 bare films that keep their phase. The largest gain was 0.00 J/m², or 0% of their mean surface energy. The records give the forms so found, but a film with no such start may have missed as much."], "members": [{"member": "at its crystal's own lattice", "note": "A film that we count as having left this phase is 0.03 J/m² lower in r²SCAN+rVV10. It may be partway to the tetragonal (P4₂/nmc) phase, whose crystal, turned and evenly strained, fits its middle better than its own does: the atoms are a root-mean-square 0.21 Å off, against 0.26.", "r²SCAN+rVV10": 0.05, "r²SCAN": 0.05, "PBEsol": 0.05, "LDA": 0.05}, {"member": "with its lattice free", "note": "It has left its phase, as it was cut.", "r²SCAN+rVV10": 0.0, "r²SCAN": 0.0, "PBEsol": 0.0, "LDA": 0.0}], "agreement": {"margin": 0.05, "all methods": {"on_each_member's_sign": {"agree": 0, "disagree": 0, "too_close_to_tell": 2}, "on_each_pair's_order": {"agree": 0, "disagree": 0, "too_close_to_tell": 1}}, "r²SCAN against r²SCAN+rVV10": {"on_each_member's_sign": {"agree": 0, "disagree": 0, "too_close_to_tell": 2}, "on_each_pair's_order": {"agree": 0, "disagree": 0, "too_close_to_tell": 1}, "mean_difference": 0.0, "mean_absolute_difference_as_percent_of_the_mean_size": null, "mean_absolute_difference_in_changes_between_members_as_percent_of_their_mean_size": null}, "PBEsol against r²SCAN+rVV10": {"on_each_member's_sign": {"agree": 0, "disagree": 0, "too_close_to_tell": 2}, "on_each_pair's_order": {"agree": 0, "disagree": 0, "too_close_to_tell": 1}, "mean_difference": 0.0, "mean_absolute_difference_as_percent_of_the_mean_size": null, "mean_absolute_difference_in_changes_between_members_as_percent_of_their_mean_size": null}, "LDA against r²SCAN+rVV10": {"on_each_member's_sign": {"agree": 0, "disagree": 0, "too_close_to_tell": 2}, "on_each_pair's_order": {"agree": 0, "disagree": 0, "too_close_to_tell": 1}, "mean_difference": 0.0, "mean_absolute_difference_as_percent_of_the_mean_size": null, "mean_absolute_difference_in_changes_between_members_as_percent_of_their_mean_size": null}}}]}